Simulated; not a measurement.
{"formula": "Sc4Mg3Pt", "space_group": "P4/mmm", "property": "plasma frequency and Fermi velocity", "method": {"name": "r²SCAN", "program": "The DFT code and BoltzTraP2 26.3.1", "known_error": "In our tests on 28 metals, its plasma frequencies missed the measured ones by 13% in the median and were mostly too high, most of all in the magnets Fe and FeSn, at 1.7 and 2.6 times the measured."}, "notes": ["BoltzTraP2 interpolated the bands from 308 irreducible k-points. The sums over the Fermi surface are at 300 K, without spin–orbit coupling. The plasma frequency is Drude's, unscreened. All electrons are taken to have one mean free path λ, which isn't calculated. Correlations that make electrons heavier are left out.", "These are the figures of the magnetic order that is given, and can change much with that order."], "caution": "The crystal's structure or ground state is in some doubt; see the notes after the results.", "structure": {"cell": {"a": 3.446, "c": 14.575}, "sites": [["Sc", "2g", 0, 0, 0.1337], ["Sc", "2g", 0, 0, 0.397], ["Mg", "1c", 0.5, 0.5, 0], ["Mg", "2h", 0.5, 0.5, 0.263], ["Pt", "1d", 0.5, 0.5, 0.5]], "relaxed_in": "r²SCAN", "starting_structure": "a calculated one from the Alexandria database"}, "values": {"plasma_frequency_eV": 3.33, "rms_fermi_velocity_1e5_m_per_s": 3.71, "resistivity_times_mean_free_path_1e-16_ohm_m2": 18.0, "lowest_plasma_frequency_eV": 3.21, "highest_plasma_frequency_eV": 3.38, "resistivity_times_mean_free_path_along_best_axis_1e-16_ohm_m2": 17.3, "resistivity_times_mean_free_path_along_worst_axis_1e-16_ohm_m2": 19.5}, "ground_state": {"method": "r²SCAN", "program": "dft", "energy_above_hull_meV_per_atom": 45, "magnetic_order": "antiferromagnetic", "kind_of_order_is_decided_in_this_method": false}, "notes_on_the_results": {"notes": ["The plasma frequency is 3.38 eV in the ab plane and 3.21 along c, with a root mean square of 3.33. On their own k-mesh, these sums have 0.67 states per eV and atom at the Fermi level.", "The resistivity times λ is 17.3 × 10⁻¹⁶ Ω m² in the ab plane and 19.5 along c, with a harmonic mean of 18.0.", "The remaining notes are on the crystal's structure and ground state.", "The magnetic order is undecided, since the lowest states are too close to rank with confidence. DFT often gives a metal weak moments that the real one lacks, so this one's may not be real."]}, "run_times": {"this_property": ["r²SCAN single point with band energies, 5 runs (8 atoms, 512 k-points, spin-polarised): from 18 s (bands at 57 k-points) to 34 s (bands at 320 k-points) on 16 vCPUs (AMD EPYC), summing to 2.3 min.", "BoltzTraP2, band interpolation and Boltzmann transport, 3 runs (8 atoms, 16 bands): from 9 s (308 irreducible k-points) to 11 s (128 irreducible k-points) on 4 vCPUs (AMD EPYC), summing to 31 s.", "Together these used 39 vCPU-minutes."]}}